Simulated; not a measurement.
{"material": "amorphous Al₈₅La₁₀Ba₅ oxide", "family": "amorphous high-κ oxides", "design": {"base": "Al", "second": "La", "second_percent": 10, "third": "Ba", "third_percent": 5, "fourth": null, "fourth_percent": 0, "nitrogen": 0}, "nominal_atomic_percent": {"Al": 34.34, "Ba": 2.02, "La": 4.04, "O": 59.6}, "method": "One cell of this glass, which learned potentials quenched from the melt and DFT then relaxed. One cell's values scatter about the glass's. Springs kept the hot anions from pairing. So fast a quench leaves more disorder than a real glass has, and the composition may really crystallise or unmix. VASP then calculated the cells in r²SCAN+rVV10 at one k-point, without spin. A cell counts as relaxed if no force is over 0.15 eV/Å. A learned potential proposes how the ions follow a strain or a field, and directions in which it slides are pinned. That can leave one cell's modulus a fifth too high. The moduli are Voigt's averages, an upper bound. Neighbours are counted within 1.32 times the cation's usual distance to its three nearest anions, and their means are over the cations. The mean bond length averages each kind of bond's median. The formation energy is from the elements' crystals and molecules, whose runs had their own cutoff and k-meshes, with no correction. The electrons' responses are plain r²SCAN's. The spectrum is of independent electrons on a finer mesh, with the empty bands raised by HSE06's shift. Tauc's line is fitted where α is 30,000 to 200,000 per cm, and no gap is given where it ends well below the cells' lowest transitions. The index is at 633 nm, from ε∞ in a finite field, with that spectrum's dispersion.", "check_against_measurements": {"summary": "Against measurements on dense films and bulk glasses of oxides and oxynitrides, this method's mean error, and its root-mean-square error in a change, were: density 1% low and 5% (45 cases); Young's modulus 18% low and 21% (29 cases); index 1% high and 3% (34 cases); dielectric constant κ 3% low and 37% (76 cases); Tauc gap 13% low and 23% (31 cases, and 1 with no value). Over amorphous materials of all sorts, they were 1% high and 2% for 50 bond lengths, and 1% high and 13% for 53 coordination numbers. No formation energy or thermal conductivity was compared.", "properties": {"density": {"bar": "met", "least_change_taken_as_resolved": "12%"}, "Young's modulus": {"bar": "missed, with an error in a change of 21% (23% among films), against a bar of 11% and 64% for predicting no change", "least_change_taken_as_resolved": "26%"}, "refractive index": {"bar": "missed, with an error in a change of 4.1% among films, against a bar of 3.5% and 19% for predicting no change", "least_change_taken_as_resolved": "7%"}, "dielectric constant κ": {"bar": "missed, with an error in a change of 37% (45% among films), against a bar of 15% and 90% for predicting no change", "least_change_taken_as_resolved": "57%"}, "Tauc gap": {"bar": "missed, with an error in a change of 23%, against a bar of 9% and 39% for predicting no change", "least_change_taken_as_resolved": "26%"}, "mean bond length": {"bar": "missed, with an error in a change of 2.7% among films, against a bar of 2% and 22% for predicting no change", "least_change_taken_as_resolved": "4%"}, "mean coordination number": {"bar": "missed, with an error in a change of 13% (15% among films), against a bar of 10% and 69% for predicting no change", "least_change_taken_as_resolved": "17%"}}}, "atoms_in_the_cell": {"Al": 34, "Ba": 2, "La": 4, "O": 59}, "density_g_per_cm3": 3.738, "youngs_modulus_gpa": 133.192, "mean_coordination": 5.025, "mean_bond_length_angstrom": 2.01, "formation_energy_ev_per_atom": -3.292, "bulk_modulus_gpa": 109.022, "shear_modulus_gpa": 51.371, "failures": [], "structure_from_the_learned_potential": {"cubic_cell_side_angstrom": 10.615, "positions_angstrom": {"Al": [[7.952, 3.667, 7.062], [5.137, 3.87, 1.022], [2.754, 6.128, 4.958], [2.911, 0.102, 8.587], [0.804, 4.084, 3.48], [0.432, 6.727, 6.462], [8.904, 7.873, 10.389], [10.281, 10.397, 10.042], [3.215, 8.106, 10.529], [0.969, 9.271, 1.95], [9.95, 4.687, 9.324], [7.066, 6.641, 7.99], [0.248, 6.242, 1.553], [5.475, 7.109, 4.976], [3.634, 6.258, 2.229], [5.443, 10.086, 3.719], [10.375, 8.189, 4.222], [8.992, 2.864, 4.742], [6.95, 1.931, 2.893], [6.004, 6.743, 0.12], [3.193, 6.261, 7.888], [8.033, 9.441, 8.485], [4.687, 4.168, 6.398], [9.091, 1.751, 8.252], [0.091, 0.244, 4.75], [7.094, 3.804, 9.646], [8.046, 6.121, 5.103], [4.064, 3.23, 9.265], [7.307, 8.059, 2.583], [4.857, 8.863, 8.014], [0.252, 9.896, 7.179], [1.944, 4.171, 0.79], [9.028, 10.525, 2.489], [0.599, 7.299, 9.072]], "Ba": [[1.449, 3.056, 7.001], [5.966, 0.284, 0.14]], "La": [[3.608, 2.589, 3.514], [9.723, 2.675, 1.263], [2.904, 9.327, 5.216], [5.951, 1.2, 6.556]], "O": [[4.43, 7.147, 0.838], [3.5, 3.83, 0.174], [8.081, 3.157, 3.256], [2.385, 6.97, 9.361], [7.501, 7.426, 0.883], [2.371, 8.988, 1.076], [7.445, 4.976, 8.308], [0.128, 3.103, 4.721], [9.851, 1.466, 9.839], [10.046, 9.425, 5.557], [6.223, 3.469, 6.573], [8.482, 2.003, 6.256], [3.885, 2.738, 5.779], [10.413, 10.465, 1.301], [5.51, 2.402, 2.006], [6.829, 6.787, 6.273], [0.18, 7.733, 2.432], [4.496, 5.631, 5.492], [3.752, 7.157, 3.764], [9.66, 3.455, 7.959], [8.438, 4.486, 5.541], [1.372, 7.396, 4.953], [9.3, 10.516, 7.888], [8.659, 3.995, 10.418], [3.342, 1.771, 8.764], [0.741, 8.199, 7.477], [7.858, 0.953, 1.724], [10.262, 4.919, 2.486], [0.735, 4.021, 10.204], [1.544, 3.067, 2.147], [6.41, 9.791, 8.002], [5.6, 2.872, 10.027], [7.439, 2.285, 8.535], [3.974, 4.587, 8.061], [8.737, 8.926, 3.164], [2.024, 5.762, 6.644], [3.987, 7.62, 7.11], [1.165, 0.512, 6.124], [4.455, 4.735, 2.409], [2.261, 4.7, 4.131], [1.005, 9.814, 3.626], [2.018, 5.857, 1.445], [5.351, 8.903, 5.032], [6.216, 5.034, 0.202], [3.834, 0.191, 3.685], [3.92, 10.275, 7.178], [8.359, 9.671, 10.212], [9.552, 1.039, 3.751], [6.932, 6.797, 3.802], [6.367, 0.921, 4.216], [1.174, 10.501, 8.737], [5.766, 7.299, 9.044], [6.089, 9.284, 2.332], [8.356, 7.695, 8.611], [10.054, 6.366, 10.557], [3.908, 9.403, 9.502], [9.634, 6.845, 5.242], [10.525, 5.939, 8.097], [10.562, 8.62, 10.059]]}}, "structure_relaxed_by_dft": {"cubic_cell_side_angstrom": 10.614, "positions_angstrom": {"Al": [[7.949, 3.658, 7.059], [5.142, 3.878, 1.02], [2.761, 6.129, 4.974], [2.907, 0.1, 8.596], [0.811, 4.094, 3.487], [0.431, 6.727, 6.463], [8.903, 7.868, 10.393], [10.282, 10.388, 10.048], [3.215, 8.106, 10.534], [0.965, 9.267, 1.956], [9.954, 4.678, 9.317], [7.061, 6.635, 7.989], [0.246, 6.248, 1.547], [5.475, 7.117, 4.983], [3.633, 6.27, 2.238], [5.433, 10.085, 3.708], [10.377, 8.192, 4.223], [8.989, 2.868, 4.732], [6.951, 1.934, 2.876], [5.997, 6.747, 0.122], [3.202, 6.264, 7.891], [8.035, 9.431, 8.479], [4.69, 4.161, 6.395], [9.09, 1.745, 8.262], [0.064, 0.238, 4.764], [7.094, 3.807, 9.642], [8.044, 6.124, 5.097], [4.071, 3.229, 9.265], [7.302, 8.062, 2.578], [4.853, 8.862, 8.011], [0.242, 9.888, 7.188], [1.953, 4.181, 0.789], [9.025, 10.528, 2.481], [0.598, 7.29, 9.077]], "Ba": [[1.455, 3.056, 7.007], [5.981, 0.291, 0.113]], "La": [[3.613, 2.597, 3.506], [9.734, 2.684, 1.263], [2.898, 9.33, 5.222], [5.976, 1.178, 6.524]], "O": [[4.428, 7.148, 0.844], [3.506, 3.833, 0.174], [8.076, 3.162, 3.251], [2.391, 6.969, 9.363], [7.497, 7.43, 0.879], [2.374, 8.98, 1.094], [7.44, 4.969, 8.297], [0.126, 3.111, 4.721], [9.852, 1.46, 9.842], [10.03, 9.415, 5.57], [6.22, 3.452, 6.574], [8.48, 2.002, 6.241], [3.882, 2.735, 5.77], [10.418, 10.468, 1.303], [5.507, 2.405, 1.997], [6.834, 6.796, 6.272], [0.178, 7.728, 2.438], [4.509, 5.629, 5.498], [3.757, 7.162, 3.779], [9.657, 3.448, 7.954], [8.424, 4.485, 5.536], [1.379, 7.397, 4.959], [9.291, 10.517, 7.884], [8.662, 3.989, 10.41], [3.34, 1.769, 8.775], [0.736, 8.195, 7.484], [7.864, 0.962, 1.707], [10.274, 4.92, 2.481], [0.737, 4.022, 10.207], [1.551, 3.076, 2.148], [6.408, 9.783, 8.003], [5.605, 2.873, 10.03], [7.435, 2.28, 8.53], [3.977, 4.582, 8.058], [8.733, 8.93, 3.155], [2.031, 5.763, 6.652], [3.988, 7.623, 7.097], [1.148, 0.509, 6.134], [4.453, 4.745, 2.4], [2.268, 4.702, 4.14], [0.972, 9.803, 3.636], [2.019, 5.865, 1.449], [5.359, 8.918, 5.032], [6.223, 5.04, 0.198], [3.828, 0.201, 3.704], [3.918, 10.282, 7.182], [8.372, 9.67, 10.203], [9.543, 1.041, 3.747], [6.928, 6.802, 3.799], [6.368, 0.918, 4.193], [1.168, 10.493, 8.749], [5.757, 7.295, 9.041], [6.084, 9.29, 2.319], [8.352, 7.685, 8.616], [10.05, 6.361, 10.551], [3.902, 9.398, 9.499], [9.64, 6.836, 5.238], [10.526, 5.931, 8.096], [10.565, 8.611, 10.067]]}}, "run_times": ["melt and quench on the learned potential PET-MAD-S 1.6 (with VASP's single points, to correct its pressure), 6 runs (99 atoms): 3,097 to 8,888 s each on 4 vCPUs (AMD EPYC, Intel Xeon).", "r²SCAN+rVV10 relaxation in VASP, 6 runs (99 atoms): 203 to 1,528 s each on 16 vCPUs (AMD EPYC, Intel Xeon).", "r²SCAN response to a field in VASP, 4 runs (99 atoms): 711 to 1,739 s each on 16 vCPUs (AMD EPYC, Intel Xeon).", "r²SCAN+rVV10 force constants in VASP, 4 runs (99 atoms): 589 to 1,052 s each on 16 vCPUs (AMD EPYC, Intel Xeon).", "r²SCAN+rVV10 elastic constants in VASP, 6 runs (99 atoms): 736 to 960 s each on 16 vCPUs (AMD EPYC, Intel Xeon).", "HSE06 levels in VASP, 4 runs (99 atoms): 118 to 261 s each on 16 vCPUs (AMD EPYC, Intel Xeon).", "r²SCAN optical spectrum in VASP, 4 runs (99 atoms): 522 to 885 s each on 16 vCPUs (AMD EPYC, Intel Xeon)."]}